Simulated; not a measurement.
{"formula": "CsRb2NpCl6", "space_group": "P2_1/c", "property": "magnetic ground state among collinear orders", "method": {"name": "r²SCAN+U (U = 1 eV on Np)", "program": "dft", "known_error": "Our tests don't give its error for the magnetic order of a compound of Np or Pu, and it can choose the wrong order, or give one to a crystal that really has none."}, "notes": ["The moments are spins alone, and a site's is that within a sphere whose radius is about 0.4 of its atom's shortest bond.", "The values with spin–orbit coupling rest on a further run, with no atom moved and the spins started along c. All the others leave it out. A small change in an actinide's spin doesn't show that the coupling matters little.", "The moments on neptunium are the spins alone, without the orbital moment, which opposes the spin and is usually as large or larger. The real moments on neptunium, and their order, may be quite different, or they may vanish."], "caution": "Some of these results are doubtful; see the notes after them.", "values": {"magnetic_order": "ferromagnetic", "kind_of_order_is_decided_in_this_method": false, "net_moment_μB_per_formula_unit": 4.0, "magnetisation_T": 0.13, "site_moments_μB": {"Np": 3.7}, "with_spin_orbit": {"sizes_of_spin_moments_μB": {"Np": 3.57}, "net_spin_moment_μB_per_formula_unit": 3.88}, "without_it_on_the_same_k_points": {"sizes_of_spin_moments_μB": {"Np": 3.7}, "net_spin_moment_μB_per_formula_unit": 4.0}, "list_of_orders": [{"order": "spins opposed in 1/3 of the Np–Np pairs at 7.85 Å", "energy_meV_per_magnetic_atom": -1.3}, {"order": "spins opposed in 2/3 of the Np–Np pairs at 7.85 Å", "energy_meV_per_magnetic_atom": -1.3}, {"order": "spins opposed in all of the Np–Np pairs at 7.85 Å", "energy_meV_per_magnetic_atom": -1.2}, {"order": "parallel spins", "energy_meV_per_magnetic_atom": 0}]}, "structure": {"cell": {"a": 7.85, "b": 8.565, "c": 13.992, "beta": 127.72}, "sites": [["Cs", "2a", 0, 0, 0], ["Rb", "4e", 0.2658, 0.0722, 0.7364], ["Np", "2d", 0.5, 0, 0.5], ["Cl", "4e", 0.1302, 0.0858, 0.2776], ["Cl", "4e", 0.2697, 0.6687, 0.053], ["Cl", "4e", 0.4416, 0.2374, 0.0938]], "relaxed_in": "r²SCAN+U (U = 1 eV on Np)", "starting_structure": "a calculated one from the Alexandria database"}, "ground_state": {"method": "r²SCAN+U", "program": "dft", "energy_above_hull_meV_per_atom": 31}, "notes_on_the_results": {"notes": ["By their coarse meshes of k-points, the list's energies can be several meV off.", "The magnetic order is undecided, since the lowest states are too close to rank with confidence. One of them has opposed spins and no net moment, and the values are for another. The spins lie 7.8 Å or more apart and hardly couple, so they would be paramagnetic at all but the lowest temperatures.", "This is the lowest state found from six collinear starts. The list's distances and energies, per Np, are from rougher runs with fewer k-points, on the structure relaxed from parallel spins. With the full k-points, and relaxed only where that promised a gain, the best other state lies within 0.1 meV per Np of it.", "The electrons with a U may settle in several states, and this is the lowest that a search found in this cell."]}}